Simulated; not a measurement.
{"formula": "Sr(HF2)2", "space_group": "Fddd", "property": "relaxed structure and formation energy", "method": {"name": "r²SCAN", "program": "dft", "known_error": "On oxides and halides in our tests, it missed measured formation enthalpies by 0.07 eV per atom and volumes by 1% on average. Its competing phases and elements may have used any of our builds. Put on one zero, their energies agreed within 0.13 meV per atom in nine of ten, but about one magnetic run in fifty ended in another state."}, "notes": ["A learned potential took the relaxation's first steps, and DFT finished it. No distortion of lower symmetry was looked for, except any that an order of spins or orbitals brings, so the crystal may be unstable against one.", "The hull is built from a list of measured and predicted phases of these elements, in the same method. Most of those were relaxed by a learned potential and then loosely by DFT, which in a few left the potential's cell as it was.", "The formation energy leaves out zero-point energy, which matters with so much hydrogen.", "The formation energy is relative to fcc Sr (ferromagnetic in r²SCAN, unlike the real metal; the moments lower that metal by about 8 meV per Sr atom), H₂ molecules and F₂ molecules.", "Our list of phases has no other structure of this formula, so none was compared.", "The gap of a halide in r²SCAN is typically 25 to 35% too narrow, by our tests."], "values": {"formation_energy_eV_per_atom": -2.805, "energy_above_hull_meV_per_atom": 0, "cohesive_energy_eV_per_atom": 4.23, "band_gap_eV": 8.32, "gap_is_direct": true, "least_direct_gap_eV": 8.32, "density_g_per_cm3": 3.19, "volume_Å3_per_atom": 12.31, "magnetic_order": "none", "dimensions_of_bonding": 3, "is_polar": false, "nearest_neighbours_Å": {"H–F": 1.14, "Sr–F": 2.5}, "neighbours": {"Sr": "8 F at 2.50 Å [SrF₈ square antiprism]", "H": "2 F at 1.14 Å (178° apart)", "F": "1 H at 1.14 Å and 2 Sr at 2.50 Å (Sr–F–Sr 112°)"}, "lowest_mixture_of_other_formulas": [{"formula": "SrH6F8", "space_group": "P-62c", "share_of_atoms": 0.714, "formation_energy_eV_per_atom": -2.197, "structure_is_from": "OQMD"}, {"formula": "SrF2", "space_group": "Fm-3m", "share_of_atoms": 0.286, "formation_energy_eV_per_atom": -4.24, "structure_is_from": "the Materials Project"}], "energy_above_that_mixture_meV_per_atom": -24}, "structure": {"origin_choice": 2, "cell": {"a": 5.701, "b": 10.721, "c": 11.278}, "sites": [["Sr", "8a", 0.125, 0.125, 0.125], ["H", "16g", 0.125, 0.125, 0.5022], ["F", "32h", 0.0299, 0.3083, 0.9964]], "relaxed_in": "r²SCAN", "before_relaxation": {"source": "a calculated one, made by putting other elements into a structure from the Materials Project or the Crystallography Open Database and relaxing it with the learned potential PET-OMat", "space_group": "Fddd", "origin_choice": 2, "cell": {"a": 5.769, "b": 10.785, "c": 11.64}, "sites": [["Sr", "8a", 0.125, 0.125, 0.125], ["H", "16g", 0.125, 0.125, 0.5009], ["F", "32h", 0.0337, 0.3106, 0.9979]]}}, "notes_on_the_results": {"notes": ["Through its 8 F, Sr shares edges with 4 Sr.", "The relaxed crystal is itself among the listed phases, one built by analogy with a form of CaH₂F₄.", "No moments survive from a start with parallel spins.", "The band gap is direct, at Γ."]}, "run_times": {"relaxation_and_ground_state": ["The learned potential PET-MAD, first guess at the structure, which DFT may not use (14 atoms): 19 s on 4 vCPUs (Intel Xeon).", "r²SCAN single point, 2 runs (14 atoms): 8 s (4×4×4 k-mesh, spin-polarised) and 9 s (240 k-points) on 4 vCPUs (AMD EPYC).", "r²SCAN relaxation (14 atoms, 4×4×4 k-mesh, 5 steps): 10 s on 4 vCPUs (AMD EPYC).", "r²SCAN single point with band energies, 2 runs (14 atoms, 4×4×4 k-mesh): 6 s (bands at 4 k-points) and 12 s (bands at 77 k-points) on 4 vCPUs (AMD EPYC).", "Together these used 4.3 vCPU-minutes."]}}